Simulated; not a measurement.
{"formula": "CaAg4In6", "space_group": "I-42m", "property": "plasma frequency and Fermi velocity", "method": {"name": "r²SCAN", "program": "The DFT code and BoltzTraP2 26.3.1", "known_error": "In our tests on 28 metals, its plasma frequencies missed the measured ones by 13% in the median and were mostly too high, most of all in the magnets Fe and FeSn, at 1.7 and 2.6 times the measured."}, "notes": ["BoltzTraP2 interpolated the bands from 1330 irreducible k-points. The sums over the Fermi surface are at 300 K, without spin–orbit coupling. The plasma frequency is Drude's, unscreened. All electrons are taken to have one mean free path λ, which isn't calculated. Correlations that make electrons heavier are left out."], "structure": {"cell": {"a": 7.191, "c": 10.266}, "sites": [["Ca", "2a", 0, 0, 0], ["Ag", "8i", 0.1752, 0.1752, 0.4272], ["In", "4c", 0, 0.5, 0], ["In", "8i", 0.1802, 0.1802, 0.7084]], "relaxed_in": "r²SCAN", "starting_structure": "a calculated one from the Alexandria database"}, "values": {"plasma_frequency_eV": 4.65, "rms_fermi_velocity_1e5_m_per_s": 7.73, "resistivity_times_mean_free_path_1e-16_ohm_m2": 18.9, "lowest_plasma_frequency_eV": 4.26, "highest_plasma_frequency_eV": 4.84, "resistivity_times_mean_free_path_along_best_axis_1e-16_ohm_m2": 17.7, "resistivity_times_mean_free_path_along_worst_axis_1e-16_ohm_m2": 21.8}, "ground_state": {"method": "r²SCAN", "program": "dft", "energy_above_hull_meV_per_atom": 98, "magnetic_order": "none"}, "notes_on_the_results": {"notes": ["The plasma frequency is 4.84 eV in the ab plane and 4.26 along c, with a root mean square of 4.65. On their own k-mesh, these sums have 0.33 states per eV and atom at the Fermi level.", "The resistivity times λ is 17.7 × 10⁻¹⁶ Ω m² in the ab plane and 21.8 along c, with a harmonic mean of 18.9."]}, "run_times": {"this_property": ["r²SCAN single point with band energies (11 atoms, 200 k-points, bands at 40 k-points): 36 s on 4 vCPUs (Intel Xeon).", "r²SCAN single point with band energies, 8 runs (11 atoms, 200 k-points): from 22 s (bands at 75 k-points) to 3.5 min (bands at 1,330 k-points) on 16 vCPUs (Intel Xeon), summing to 11 min.", "BoltzTraP2, band interpolation and Boltzmann transport, 5 runs (11 atoms): from 6 s (5 bands, 75 irreducible k-points) to 15 s (5 bands, 1,330 irreducible k-points) on 4 vCPUs (AMD EPYC), summing to 46 s.", "Together these used 3.1 vCPU-hours."]}}